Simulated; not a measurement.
{"formula": "NiPt2", "space_group": "P2_1/c", "property": "magnetocrystalline anisotropy and orbital moments", "method": {"name": "r²SCAN with spin–orbit coupling, in the projected form, by second variation, summed by tetrahedra, without the spins' canting", "program": "dft", "known_error": "On 20 ferromagnetic metals in our tests, given their measured structures and orders, it had the measured easy direction for 16 and the anisotropy constant within a factor of two for 10, but another order can reverse its sign. r²SCAN has no unique form for spins that can tilt. On 60 random magnets with small cells, in the DFT code but with smearing, older PAW data and coarser k-meshes, the spin–orbit part in its multicollinear form, which we trust less, differed from the projected form's by a median of 21%, and had the other sign for 6."}, "notes": ["The anisotropy field is 2K/M, the magnetic hardness is √(K/μ₀M²), and the bound on the energy product is for a coercivity as large as that field.", "With so heavy an element, second variation can be a third off a self-consistent result.", "The anisotropy is for 0 K, and includes the dipolar energy. We haven't tested the orbital moments against measurements.", "An element's sites are numbered as they come in the structure.", "The remaining notes are on the crystal's structure and ground state.", "r²SCAN can give a metal moments that are too large, or that the real one lacks, and can choose the wrong order."], "caution": "The crystal's structure or ground state is in some doubt; see the notes after the results.", "structure": {"cell": {"a": 6.576, "b": 5.401, "c": 4.744, "beta": 90.73}, "sites": [["Ni", "4e", 0.1658, 0.1256, 0.4205], ["Pt", "4e", 0.1526, 0.6285, 0.4023], ["Pt", "4e", 0.4984, 0.1247, 0.7458]], "relaxed_in": "r²SCAN", "starting_structure": "a calculated one from the Alexandria database"}, "values": {"anisotropy_constant_MJ_per_m3": 5.67, "anisotropy_energy_meV_per_magnetic_atom": 1.5, "easy_axis": "[1 0 0.58]", "hard_axis": "[−0.30 0 1]", "direction_is_clear_of_the_k_point_error": true, "anisotropy_field_T": 32, "magnetic_hardness_parameter": 5.96, "bound_on_the_energy_product_kJ_per_m3": 40, "spin_magnetisation_T": 0.45, "orbital_moments_μB": {"spins along [1 0 0.58]": {"Ni": 0.02, "Pt1": 0.101, "Pt2": 0.042}, "spins along b": {"Ni": 0.014, "Pt1": 0.095, "Pt2": 0.056}}}, "ground_state": {"method": "r²SCAN", "program": "dft", "energy_above_hull_meV_per_atom": 39, "magnetic_order": "ferromagnetic"}, "notes_on_the_results": {"notes": ["Spin–orbit coupling is added to the collinear state by second variation. In r²SCAN the spin moments within atomic spheres are Ni 1.10, Pt1 0.37, Pt2 0.24 μB. The magnetic atoms are taken to be those of Ni.", "The easiest direction is [1 0 0.58]. Spins along b cost 1.49 meV per magnetic atom more, and along [−0.30 0 1], the hardest, 1.68. The barrier between the first two is K = 5.67 MJ/m³, to within about 0.11 from the k-points and how they are summed.", "In meV per magnetic atom, the energy along b less that along [1 0 0.58] is made of +1.44 from spin–orbit coupling in second variation with smearing, +0.06 from removing the smearing and +0.00 from the dipolar fields between the atoms (without a sample's shape). Half the change in each element's spin–orbit energy is Ni −0.09, Pt +1.19. That splits what two elements cause together equally between them, and would add up to the first part if second order were exact.", "Orbital moments are means over a site's atoms, projected on orthogonalised (Löwdin) atomic orbitals, in second variation, and positive where parallel to the atom's spin.", "The dipolar part is summed over the spin density of the run without spin–orbit coupling. It leaves out each atom's field on itself, taking an atom to be all the points that lie nearest to it.", "In its projected form, r²SCAN sees the spin density only along the direction that is being tested, so a tilt of the spins away from that direction has no exchange field. Symmetry lets the spins cant when they lie along some of these directions. The projected form leaves out the energy of that canting, which can exceed the whole anisotropy, and reverse its sign.", "The finest k-mesh has 6,912 points. The directions' energies are summed on it by tetrahedra, which have no smearing but converge more slowly with the k-mesh. The density, the spin and orbital moments and the elements' shares have a Gaussian smearing of 0.1 eV. The PAW data and the cutoff, of 627 eV, are the defaults of the DFT code.", "The remaining notes are on the crystal's structure and ground state.", "The crystal lies 39 meV per atom above another structure of this formula, one from Alexandria in space group I4/mmm."]}, "run_times": {"this_property": ["r²SCAN single point (12 atoms, 256 k-points, spin-polarised): 66 s on 8 vCPUs (Intel Xeon).", "NumPy and SciPy, dipolar sum over the spin density: 6 s on 8 vCPUs (Intel Xeon).", "r²SCAN single point with force-theorem magnetic anisotropy, continued from the converged state, 2 runs (12 atoms, 256 k-points, spin-polarised): 14 min (2,048-point k-mesh for the non-self-consistent bands) and 25 min (6,912-point k-mesh for the non-self-consistent bands) on 8 vCPUs (Intel Xeon).", "Together these used 5.2 vCPU-hours."]}}